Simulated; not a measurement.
{"fragment": "cyclo[CH(Si)CHCHCHCH]", "formula": "SiC5H5", "face": "δ-Ni₂Si(100)", "about": "Part of a network of reactions for the thermal atomic layer deposition of Ni2Si on itself. The slab was cut from the crystal at rev-vdW-DF2's lattice (a = 5.016, b = 3.715, c = 7.040 Å), and is 6.9 Å thick, with its lowest 44% of atoms held and Ni outermost. In rev-vdW-DF2 it had the lowest surface energy, by only 1 to 3%, of 57 endings of 9 low-index faces that aren't polar, each in its smallest cell, at chemical potentials midway between those of the film's equilibria with its two neighbouring solids. In rev-vdW-DF2's tests of this slab with Cl, CO and an adatom, a finer k-mesh than the energies' moved an energy of adsorption by up to 0.007 eV (0.5%), a wider cell (where the site was the same) by 0.009 eV (0.7%), and more held layers by 0.07 eV (5.0%), where the percentages are of those energies' mean size. The film is taken to be this form of the crystal, though it may grow in another, or be amorphous.", "method": "Plane-wave PAW DFT. rev-vdW-DF2 made the structures and vibrations, from starts that learned potentials proposed, and r²SCAN+rVV10, optB88-vdW and RPBE are single points on those structures. optB88-vdW is close kin to rev-vdW-DF2, so their agreement shows little, and RPBE has no dispersion, so it binds large fragments too weakly. A star marks what is adsorbed. Each fragment is alone in its cell on a clean face, where a film that grows is crowded and rough. Energies are electronic, with no zero-point energy unless they say so. The slab is Ni48Si24, with its lowest 32 atoms held, in a cell of 1.05 nm² by 22.5 Å, with a dipole correction. Its k-mesh is 2×2 shifted for structures and 3×3 for energies, which are extrapolated from a Gaussian smearing of 0.2 eV. Each energy had a search for lower electronic states. rev-vdW-DF2's also tested for a magnet, and the other methods have spin only where it found one. Free molecules and solids were relaxed in rev-vdW-DF2 too, in cells and meshes of their own, and each method has one cutoff for them and the slab. Atoms count as bonded within 1.22 times the sum of their covalent radii plus 0.1 Å, and hollows of different stacking aren't told apart. Wavenumbers are with the slab held still, so by the reduced mass the stretch of a bond to one of its atoms is too low, by up to about half where that atom is much the lighter.", "search": "The learned potential PET-MAD relaxed 112 starts, which were made by docking it at random sites. It then tried 96 changes to the lowest. Another learned potential relaxed 144 more starts. DFT relaxed 2 of the proposed structures.", "known_errors": ["Against 9 binding energies of H, O and small molecules on Ru, Rh and Ir, derived from measurements, the mean absolute error was 0.33 eV (29% of the mean size) in rev-vdW-DF2, 0.49 (43%) in r²SCAN+rVV10, 0.33 (29%) in optB88-vdW and 0.29 (25%) in RPBE. In rev-vdW-DF2, all of them were too strong. RPBE's error is mostly that of NH₃ and two alkanes, which it binds too weakly or not at all. In rev-vdW-DF2, 7 differences between them of over 0.2 eV (0.61 on average) were 25% off, and 100% had the right sign. So rev-vdW-DF2 missed our pass mark (0.2 eV and 25%, with differences under 50% off and 85% right in sign). Trends between faces are barely tested. No measured case had a halogen, a precursor or a large ligand, or was on Mo or a compound.", "A random 75 early fragments were searched again, about three times as hard and from another seed. In rev-vdW-DF2 that found a state over 0.1 eV lower (3% of a mean formation energy) in 6 of them, by at most 0.8 eV. The larger ones among them had had about 50 to 65 starts on PET-MAD, where later ones have 112."], "first_starts_that_became_something_else_on_PET-MAD": {"[CH]1[CH][CH]2[Si][CH]2[CH]1*": 13, "[CH]1[CH][CH]2[CH]3[CH]1[Si]23*": 9, "(Cp)* + Si*": 7, "[CH]1[CH]2[CH]3[CH]4[CH]1[Si]234*": 5, "others": 1}, "formation_energy_eV": {"reaction": "SiH4(g) + 5 CH4(g) → cyclo[CH(Si)CHCHCHCH]* + 9.5 H2(g)", "rev-vdW-DF2": 3.5, "r²SCAN+rVV10": 3.99, "optB88-vdW": 3.77, "RPBE": 5.39, "range": "1.89 eV, 45% of their mean size (0.49 eV without RPBE)", "signs": "agree"}, "in_rev-vdW-DF2": {"bonded": "Si to 3 Ni and 3 Si; C to 1 Ni (×4)", "bonds_to_the_slab_Å": {"Si1–Ni(s)": [2.3, 2.3, 2.39], "Si1–Si(s)": [2.59, 2.59, 2.6], "C4–Ni(s)": [2.11], "C6–Ni(s)": [2.1], "C8–Ni(s)": [2.11], "C10–Ni(s)": [2.11]}, "own_bonds_Å": {"Si1–C2": 1.97, "C2–C4": 1.52, "C4–C6": 1.42, "C6–C8": 1.48, "C2–C10": 1.52, "C8–C10": 1.42}, "bader_charge_e": 0.07, "bader_charges_e": {"Si1": 0.83, "C2": -0.55, "C4": -0.13, "C6": -0.11, "C8": -0.11, "C10": -0.13}, "work_function_eV": {"clean": 4.95, "with_it": 4.23}, "d_band_centre_of_the_bonded_atoms_when_clean_eV": -1.52, "largest_move_of_a_slab_atom_Å": 0.24, "wavenumbers_cm-1": "135 144 202 219 237 296 328 363 417 554 644 726 733 747 753 842 876 890 954 955 1028 1044 1050 1164 1229 1299 1327 1386 2895 3074 3076 3088 3099", "poses_and_their_eV_above_it_on_the_structures_mesh": [["Si to 3 Ni and 3 Si; C to 1 Ni (×4)", 0.0], ["Si to 2 Ni and 1 Si; C to 1 Ni (×4)", 0.5]], "structure_Å": "Si1 0.00 0.00 0.43; C2 0.95 1.00 1.83; H3 0.56 0.59 2.78; C4 2.47 0.86 1.83; H5 2.93 -0.05 2.22; C6 3.06 2.14 1.93; H7 4.03 2.34 2.37; C8 1.98 3.16 1.93; H9 2.13 4.15 2.36; C10 0.73 2.51 1.83; H11 -0.20 2.92 2.22; Ni(s) 0.01 0.01 -1.96; Si(s) -1.69 -1.78 -0.41; Si(s) -0.55 2.24 -0.74; Si(s) 2.27 -0.43 -0.74; Ni(s) -2.03 0.48 -0.53; Ni(s) 0.59 -2.00 -0.53; Ni(s) 3.60 1.26 0.10; Ni(s) 1.07 3.67 0.10"}, "run_times": ["a search for a fragment's poses with the learned potential PET-MAD (83 atoms): 680 s on 16 vCPUs (AMD EPYC).", "relaxations with a learned potential, and not DFT (83 atoms): 36 s on one shared H100.", "rev-vdW-DF2 relaxation of a slab, 3 runs (72 to 83 atoms): 23 to 91 s each on 16 vCPUs (AMD EPYC).", "rev-vdW-DF2 single point on a slab, with a search for lower electronic states, 3 runs (72 to 83 atoms): 21 to 502 s each on 16 vCPUs (AMD EPYC).", "r²SCAN+rVV10 single point on a slab, with a search for lower electronic states, 2 runs (72 to 83 atoms): 89 to 177 s each on 16 vCPUs (AMD EPYC).", "optB88-vdW single point on a slab, with a search for lower electronic states, 2 runs (72 to 83 atoms): 32 to 81 s each on 16 vCPUs (AMD EPYC, Intel Xeon).", "RPBE single point on a slab, with a search for lower electronic states, 2 runs (72 to 83 atoms): 26 to 43 s each on 16 vCPUs (AMD EPYC).", "rev-vdW-DF2 force constants of an adsorbate by finite differences in the DFT code, 2 runs (83 atoms): 498 to 575 s each on 16 vCPUs (AMD EPYC)."]}